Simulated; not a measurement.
{"formula": "Na5NiO2S", "space_group": "P4/mmm", "property": "orbital make-up of the electronic states", "method": {"name": "r²SCAN, with Löwdin's projections of the states", "program": "our DFT code", "known_error": "In our tests on 61 crystals, our DFT code and VASP agreed within 0.05 eV on a centre and 1 point on a share nine times in ten, but another choice of orbitals often changes a share by 10 to 60% of itself, and typically moves a centre by 0.1 eV, or by 0.3 for an early metal's d and 0.7 for a metal's p."}, "notes": ["Our DFT code projects the states on free atoms' orbitals, made orthogonal by Löwdin's method, and our own script averages over energy, so counts and shares are approximate.", "A shell's centre is the mean energy of the middle 80% of its filled states, over all its element's atoms, and its marks are the means around their 10% and 90% points. Its count includes its share of the bonds, so a formally empty shell has one too.", "What a shell has below the lowest energy that is counted, as in the 2s bands of N, O and F, is left out, so its count can be short.", "Energies are from the valence-band top, and states are counted down to −12 eV. A shell may have gaps between its marks, so its centre is a mean and needn't be a level. Weight in a distant band can pull a mark far out, and the centre too.", "The shares of the highest filled and the lowest empty state are means over any states that are degenerate with them. Those within 0.3 eV can differ, since a flatter band nearby can outweigh that state.", "The rest of the states lies in shells that aren't named, such as most elements' outer s, or in no orbital, as between the atoms. Most metals' empty p shells aren't projected on, so their neighbours' counts and shares take in part of that weight.", "The remaining notes are on the crystal's structure and ground state.", "r²SCAN can choose the wrong magnetic order, or give one to a crystal that really has none."], "caution": "The crystal's structure or ground state is in some doubt; see the notes after the results.", "structure": {"cell": {"a": 4.539, "c": 8.017}, "sites": [["Na", "1a", 0, 0, 0], ["Na", "4i", 0, 0.5, 0.2447], ["Ni", "1b", 0, 0, 0.5], ["O", "2g", 0, 0, 0.2808], ["S", "1c", 0.5, 0.5, 0]], "relaxed_in": "r²SCAN", "starting_structure": "a measured one from the Crystallography Open Database"}, "values": {"filled_shells": {"Ni 3d": {"electrons_per_atom": 8.5, "centre_eV": -1.78, "lower_mark_eV": -4.8, "upper_mark_eV": -0.4}, "O 2p": {"electrons_per_atom": 5.3, "centre_eV": -3.77, "lower_mark_eV": -5.3, "upper_mark_eV": -1.8}, "S 3p": {"electrons_per_atom": 5.4, "centre_eV": -2.33, "lower_mark_eV": -3.0, "upper_mark_eV": -1.9}}, "shares_within_0.3_eV_of_the_valence_band_top_percent": {"Ni 3d": 70, "O 2p": 27, "S 3p": 1, "the rest": 2}, "shares_within_0.3_eV_of_the_conduction_band_bottom_percent": {"Ni 3d": 79, "O 2p": 18, "the rest": 2}, "shares_of_the_highest_filled_state_percent": {"Ni 3d": 69, "O 2p": 29, "S 3p": 1, "the rest": 1}, "shares_of_the_lowest_empty_state_percent": {"Ni 3d": 79, "O 2p": 17, "the rest": 3}}, "ground_state": {"method": "r²SCAN", "program": "our DFT code", "energy_above_hull_meV_per_atom": 19, "magnetic_order": "antiferromagnetic"}, "notes_on_the_results": {"notes": ["The remaining notes are on the crystal's structure and ground state.", "In its magnetic order, a distortion shifts atoms by up to 0.03 Å, which is averaged out in the structure that is given.", "Without a U, the gap in r²SCAN of a compound with moments on an open d shell can be several times too narrow."]}, "run_times": {"this_property": ["Our DFT code, r²SCAN single point with density of states (18 atoms, 112 k-points, 588-point k-mesh for the density of states, spin-polarised): 35 s on 16 vCPUs (AMD EPYC)."]}}